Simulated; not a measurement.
{"material": "amorphous La₂Sn₂O₇ on 4H-SiC", "family": "amorphous insulators on GaN and silicon carbide", "design": {"channel": "4H-SiC", "host": "La", "guest": "Sn", "share": 0.5, "nitrogen": 0}, "what": "one cell of amorphous La₂Sn₂O₇", "formula": "La18Sn18O63", "method": "Quenched from the melt with the learned potential PET-MAD, which also gave the vibrations, and relaxed with its cell in r²SCAN (our DFT code). The gap with vibrations is from one snapshot, so its difference from the gap at rest is noisy. A gap is at Γ. It passes over one filled level for every 20 anions, and up to as many empty ones that are spread over fewer than ten atoms. The optical permittivity is from r²SCAN in VASP.", "check_against_measurements": {"summary": "Barriers for holes were compared with 18 photoemission values from three groups, mostly of simple oxides on GaN. A change of insulator within one group's values was 0.63 eV off, against 1.03 eV for predicting no change, but among the metal oxides alone it was hardly better than predicting no change. Barriers for electrons failed the same check (1.6 eV off, no better than no change), and oxynitrides, the interface's own dipole and the other properties are unchecked.", "properties": {"barrier for holes": {"bar": "missed, with an error in a change of 0.63 eV, where 0.5 was allowed and predicting no change gives 1.03", "least_change_taken_as_resolved": "0.65 eV"}}, "failed": {"barrier for electrons": "an error in a change of 1.63 eV, against a bar of 0.50 and 1.60 for predicting no change"}}, "known_limit": "Against 12 measured cases on GaN and SiC, ten of this method's conduction edges were within about 0.8 eV, as often high as low. MgO's was about 3 eV too low, and that of an oxide of Al and Ti 1.5 eV too high. So a change in the barrier for electrons between insulators was no better than predicting none.", "caveats": ["By our own rule, a cell is partly crystallised if its cations' strongest Bragg peak is over half a perfect crystal's. Glassy ones have 0.15 to 0.4 of it, and some lie between.", "The hybrid's gaps of these glasses can miss those of real films by about 2 eV either way. Silica's is 9.9 eV against a measured 8.9 (Afanas'ev and Stesmans, 2000), and MgO's barriers on GaN are 2.3 eV for holes and 0.1 for electrons, against a measured 1.2 and 2.8 (Supardan and colleagues, 2019)."], "quench_ps": 14.1, "partly_crystallised": false, "density_g_cm3": 5.954, "optical_permittivity_zz": 3.802, "gap_ev": {"r2scan": 2.898, "hse06": 3.881, "dielectric_dependent_pbe0": 4.735, "dielectric_dependent_pbe0_with_vibrations": 4.435}, "cations": {"La": {"anions_around": 6.778, "median_bond_angstrom": 2.477}, "Sn": {"anions_around": 5.444, "median_bond_angstrom": 2.048}}, "largest_force_left_ev_angstrom": 0.015, "structure_from_learned_potential": {"lattice_angstrom": [[11.623, 0.0, 0.0], [0.0, 11.623, 0.0], [0.0, 0.0, 11.623]], "sites_fractional": [["O", 0.5298, 0.9347, 0.7622], ["Sn", 0.9871, 0.9318, 0.9824], ["O", 0.0982, 0.2386, 0.3413], ["O", 0.8684, 0.0007, 0.3416], ["Sn", 0.256, 0.6076, 0.0706], ["Sn", 0.7444, 0.6191, 0.275], ["O", 0.7378, 0.4825, 0.9357], ["Sn", 0.1442, 0.591, 0.5335], ["O", 0.7896, 0.2624, 0.4078], ["O", 0.1297, 0.9964, 0.0678], ["La", 0.2832, 0.9135, 0.9816], ["O", 0.8266, 0.5058, 0.1661], ["O", 0.1237, 0.5287, 0.1652], ["O", 0.2671, 0.0448, 0.3294], ["O", 0.5093, 0.7292, 0.5538], ["La", 0.9611, 0.3889, 0.3336], ["La", 0.0571, 0.7076, 0.2446], ["La", 0.6108, 0.3718, 0.7913], ["O", 0.031, 0.5642, 0.4069], ["La", 0.1486, 0.6635, 0.8008], ["O", 0.6158, 0.9995, 0.5217], ["O", 0.7172, 0.2455, 0.1087], ["Sn", 0.3867, 0.4785, 0.6257], ["La", 0.4608, 0.0323, 0.2466], ["O", 0.904, 0.2376, 0.7316], ["O", 0.2445, 0.0615, 0.816], ["O", 0.6132, 0.7514, 0.8997], ["O", 0.085, 0.8883, 0.3529], ["O", 0.7288, 0.0176, 0.7461], ["Sn", 0.5908, 0.8376, 0.4483], ["Sn", 0.5699, 0.0821, 0.6703], ["O", 0.7535, 0.5019, 0.4006], ["La", 0.9298, 0.8391, 0.4899], ["O", 0.7566, 0.4327, 0.6538], ["O", 0.0473, 0.3346, 0.8779], ["O", 0.3834, 0.5765, 0.1808], ["O", 0.2661, 0.4637, 0.4921], ["O", 0.1871, 0.2417, 0.6542], ["O", 0.9952, 0.3188, 0.1188], ["Sn", 0.0757, 0.4319, 0.0206], ["Sn", 0.3328, 0.1892, 0.7418], ["La", 0.5157, 0.7147, 0.0816], ["La", 0.8879, 0.216, 0.9738], ["O", 0.3508, 0.6799, 0.9416], ["O", 0.0264, 0.5813, 0.948], ["O", 0.4938, 0.1642, 0.8228], ["Sn", 0.0531, 0.3384, 0.7034], ["O", 0.8623, 0.7409, 0.3113], ["La", 0.3946, 0.357, 0.1301], ["Sn", 0.6932, 0.4127, 0.0842], ["O", 0.4152, 0.1376, 0.6005], ["O", 0.3876, 0.3547, 0.7415], ["O", 0.6043, 0.15, 0.3266], ["O", 0.9498, 0.7991, 0.092], ["O", 0.7432, 0.785, 0.5262], ["O", 0.2797, 0.8294, 0.7705], ["O", 0.9676, 0.0625, 0.8674], ["Sn", 0.6685, 0.9125, 0.8714], ["La", 0.5954, 0.3407, 0.3753], ["O", 0.6409, 0.9273, 0.3099], ["O", 0.2965, 0.6213, 0.6545], ["O", 0.6452, 0.0073, 0.0136], ["La", 0.4038, 0.6252, 0.3813], ["O", 0.0711, 0.7283, 0.6147], ["O", 0.1003, 0.5008, 0.6845], ["O", 0.5953, 0.6869, 0.3385], ["O", 0.2259, 0.9764, 0.5618], ["La", 0.0583, 0.0681, 0.2459], ["Sn", 0.8139, 0.2863, 0.5818], ["O", 0.7111, 0.7088, 0.1244], ["O", 0.7112, 0.218, 0.8794], ["O", 0.4384, 0.8849, 0.1029], ["O", 0.5264, 0.5457, 0.715], ["O", 0.2029, 0.7629, 0.1099], ["Sn", 0.249, 0.8914, 0.4179], ["O", 0.8405, 0.1049, 0.555], ["La", 0.8357, 0.6584, 0.9703], ["O", 0.9063, 0.0455, 0.0953], ["Sn", 0.1621, 0.9407, 0.7166], ["O", 0.0882, 0.8548, 0.864], ["O", 0.5028, 0.479, 0.4949], ["O", 0.6444, 0.233, 0.6178], ["O", 0.2494, 0.4479, 0.9958], ["O", 0.2251, 0.712, 0.4166], ["Sn", 0.8897, 0.0635, 0.7165], ["La", 0.7833, 0.9052, 0.1727], ["Sn", 0.5872, 0.1734, 0.9901], ["La", 0.2608, 0.223, 0.4462], ["O", 0.8287, 0.86, 0.9133], ["La", 0.4535, 0.7395, 0.7497], ["O", 0.0029, 0.9571, 0.649], ["O", 0.5432, 0.3545, 0.9939], ["O", 0.5844, 0.4599, 0.2072], ["O", 0.9749, 0.3455, 0.5454], ["O", 0.416, 0.8551, 0.3766], ["La", 0.6773, 0.5917, 0.5666], ["O", 0.4445, 0.1578, 0.0847], ["Sn", 0.7348, 0.0826, 0.4118], ["O", 0.3986, 0.2876, 0.3132]]}, "structure_after_r2scan": {"lattice_angstrom": [[11.69, -0.195, -0.237], [-0.195, 11.615, 0.132], [-0.237, 0.132, 11.603]], "sites_fractional": [["O", 0.53, 0.9369, 0.7547], ["Sn", 0.9877, 0.9279, 0.978], ["O", 0.0987, 0.2372, 0.3389], ["O", 0.8687, 0.0085, 0.3387], ["Sn", 0.2513, 0.6063, 0.0853], ["Sn", 0.7358, 0.6142, 0.2758], ["O", 0.7499, 0.4764, 0.9404], ["Sn", 0.1453, 0.5919, 0.5366], ["O", 0.7872, 0.2694, 0.4045], ["O", 0.1313, 0.9923, 0.0669], ["La", 0.2801, 0.9069, 0.9859], ["O", 0.832, 0.5056, 0.1791], ["O", 0.1173, 0.5242, 0.1694], ["O", 0.2668, 0.0467, 0.3297], ["O", 0.5111, 0.7304, 0.5529], ["La", 0.9638, 0.3843, 0.3307], ["La", 0.0517, 0.7026, 0.2481], ["La", 0.6145, 0.3721, 0.7899], ["O", 0.0334, 0.5591, 0.4066], ["La", 0.1498, 0.6591, 0.8051], ["O", 0.6118, 0.0041, 0.5165], ["O", 0.7241, 0.2381, 0.1072], ["Sn", 0.3867, 0.4817, 0.6298], ["La", 0.4577, 0.0346, 0.2472], ["O", 0.9052, 0.2356, 0.7305], ["O", 0.2455, 0.0578, 0.8128], ["O", 0.603, 0.7558, 0.9006], ["O", 0.0833, 0.8856, 0.3503], ["O", 0.7296, 0.0234, 0.7451], ["Sn", 0.5908, 0.8417, 0.4462], ["Sn", 0.57, 0.0851, 0.6629], ["O", 0.741, 0.5075, 0.4112], ["La", 0.9303, 0.8413, 0.4871], ["O", 0.7595, 0.4342, 0.6547], ["O", 0.0508, 0.3325, 0.8785], ["O", 0.388, 0.5705, 0.1851], ["O", 0.2647, 0.4667, 0.4954], ["O", 0.1883, 0.2416, 0.6541], ["O", 0.9868, 0.3156, 0.1155], ["Sn", 0.0722, 0.4294, 0.0214], ["Sn", 0.3358, 0.186, 0.7394], ["La", 0.514, 0.7154, 0.0837], ["La", 0.887, 0.21, 0.9663], ["O", 0.3336, 0.6833, 0.9509], ["O", 0.0243, 0.5799, 0.9489], ["O", 0.4974, 0.1622, 0.819], ["Sn", 0.0577, 0.3339, 0.7034], ["O", 0.8574, 0.7396, 0.3138], ["La", 0.4024, 0.3572, 0.122], ["Sn", 0.7036, 0.4063, 0.0896], ["O", 0.4131, 0.1424, 0.5965], ["O", 0.3913, 0.3531, 0.7429], ["O", 0.6007, 0.1581, 0.324], ["O", 0.9483, 0.7965, 0.0918], ["O", 0.7432, 0.7922, 0.5273], ["O", 0.2785, 0.8277, 0.775], ["O", 0.971, 0.06, 0.8636], ["Sn", 0.6689, 0.9145, 0.868], ["La", 0.5909, 0.3442, 0.3857], ["O", 0.6432, 0.9367, 0.3091], ["O", 0.2967, 0.6211, 0.6586], ["O", 0.6501, 0.0061, 0.0093], ["La", 0.4003, 0.6285, 0.3822], ["O", 0.0716, 0.728, 0.6128], ["O", 0.1014, 0.4988, 0.6853], ["O", 0.5917, 0.6942, 0.3327], ["O", 0.227, 0.9691, 0.5623], ["La", 0.0594, 0.0668, 0.2416], ["Sn", 0.8137, 0.2908, 0.5805], ["O", 0.7105, 0.7029, 0.122], ["O", 0.7099, 0.2194, 0.8773], ["O", 0.4419, 0.8854, 0.105], ["O", 0.5283, 0.5508, 0.7207], ["O", 0.2092, 0.7598, 0.1336], ["Sn", 0.249, 0.8913, 0.4172], ["O", 0.8355, 0.1093, 0.5519], ["La", 0.8366, 0.6574, 0.9728], ["O", 0.9086, 0.0374, 0.0888], ["Sn", 0.161, 0.935, 0.7148], ["O", 0.086, 0.8491, 0.8636], ["O", 0.4991, 0.482, 0.4999], ["O", 0.6427, 0.2383, 0.6097], ["O", 0.2449, 0.4484, 0.0063], ["O", 0.2255, 0.7128, 0.4203], ["Sn", 0.8908, 0.0615, 0.7109], ["La", 0.783, 0.9026, 0.1731], ["Sn", 0.5893, 0.1706, 0.9886], ["La", 0.2629, 0.2276, 0.4441], ["O", 0.8271, 0.8564, 0.9043], ["La", 0.4509, 0.7444, 0.7456], ["O", 0.0034, 0.9616, 0.6452], ["O", 0.5518, 0.3526, 0.9939], ["O", 0.5978, 0.464, 0.2051], ["O", 0.9757, 0.3442, 0.5451], ["O", 0.4144, 0.8588, 0.3783], ["La", 0.6763, 0.597, 0.571], ["O", 0.4474, 0.1551, 0.0793], ["Sn", 0.7344, 0.0867, 0.4039], ["O", 0.3979, 0.2932, 0.3088]]}, "run_times": ["r²SCAN and HSE06 on the channel's crystal in our DFT code (8 atoms): 8 s on 16 vCPUs (Intel Xeon).", "melt, quench and vibrations of the glass with PET-MAD, 6 runs (99 atoms): 1,789 to 1,853 s each on 4 vCPUs (AMD EPYC).", "r²SCAN relaxation of the glass in our DFT code, 6 runs (99 atoms): 141 to 544 s each on 16 vCPUs (AMD EPYC).", "levels of the glass in our DFT code, once with HSE06 and twice with dielectric-dependent PBE0, 6 runs (99 atoms): 330 to 465 s each on 16 vCPUs (AMD EPYC).", "melt and quench of the insulator on the channel with PET-MAD, 10 runs (268 atoms): 688 to 6,165 s each on 16 vCPUs (AMD EPYC, Intel Xeon).", "r²SCAN relaxation of the stack in our DFT code, 10 runs (364 atoms): 269 to 639 s each on 16 vCPUs (AMD EPYC, Intel Xeon)."]}